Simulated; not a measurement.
{"formula": "NbI3", "space_group": "C2/m", "property": "a calculation that gave no result", "of": {"calculation": "magnetocrystalline anisotropy", "settings": {"functional": "r2SCAN", "self-consistent": false}}, "method": {"name": "magnetocrystalline anisotropy, for the crystal as relaxed in r²SCAN+rVV10", "program": "dft"}, "notes": ["The remaining notes are on the crystal's structure and ground state.", "Without a U, the gap in r²SCAN+rVV10 of a compound with moments on an open d shell can be several times too narrow.", "r²SCAN+rVV10 can choose the wrong magnetic order, or give one to a crystal that really has none."], "caution": "The crystal's structure or ground state is in some doubt; see the notes after the results.", "structure": {"cell": {"a": 7.213, "b": 12.468, "c": 6.467, "beta": 90.59}, "sites": [["Nb", "2a", 0, 0, 0], ["Nb", "2c", 0, 0, 0.5], ["I", "4i", 0.3247, 0, 0.2477], ["I", "8j", 0.1627, 0.1624, 0.7489]], "relaxed_in": "r²SCAN+rVV10", "starting_structure": "a calculated one from the Materials Project"}, "ground_state": {"method": "r²SCAN+rVV10", "program": "dft", "energy_above_hull_meV_per_atom": 39, "magnetic_order": "antiferromagnetic"}, "notes_on_the_results": {"notes": ["The anisotropy is not settled, since second variation couldn't be solved, and self-consistent runs alone aren't made for an order of so low a symmetry. The finest k-mesh has 32 points, with a smearing of 0.05 eV.", "The remaining notes are on the crystal's structure and ground state.", "In its magnetic order, a distortion strains the crystal by up to 0.3%, which is averaged out in the structure that is given."]}, "run_times": {"this_calculation": ["r²SCAN single point with force-theorem magnetic anisotropy, stopped by an error (16 atoms, 32 k-points, spin-polarised): 3.2 min on 16 vCPUs (AMD EPYC).", "r²SCAN single point (16 atoms, 32 k-points, spin-polarised): 36 s on 16 vCPUs (AMD EPYC).", "pymatgen, Ewald sums of magnetic dipoles: 1 s on 4 vCPUs (AMD EPYC).", "Together these used 62 vCPU-minutes."]}}